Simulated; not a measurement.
{"series": "Ions by the loss of PH3 from MH2(PH3), in the gas", "what_changes": "the central atom, M", "about": "These values are gathered from the members' own records, and the series may have further members that aren't given here. A pair of members is compared in the methods that have both. The methods disagree on it if two put it in opposite orders, each by more than any stated margin, and it's otherwise too close to tell if one is within that margin. Signs are counted likewise. A percentage is null where the mean size is within the margin. Agreement between methods doesn't show that they're right.", "quantities": [{"quantity": "the threshold at 0 K of dissociative ionisation, in eV", "methods_and_checks": ["A threshold is the least energy that an electron has to bring for the parts at rest, with no barrier or resonance calculated, and a negative one means that the step gives out energy. Single points in PySCF, in a triple-zeta basis with diffuse functions (quadruple zeta for CCSD(T)), on ωB97X-D3(BJ) structures, with a shared spin–orbit shift and, unless the value is vertical, zero-point energy. A member may never have been made. Each ion has the lowest form that any start reached. Other isomers weren't searched for, and may lie lower. The check that follows covers only the members that are marked as within it. On 16 measured thresholds of dissociative ionisation (of halomethanes, three hydrides and three carbonyls), ωB97M-V is off by a mean of 0.25 eV (2.1%), which passes the limit of 3% that was set beforehand, as do its trends."], "members": [{"member": "e⁻ + BH2(PH3) → BH2⁺ + PH3 + 2 e⁻", "ωB97M-V": 9.65, "PBE0-D3(BJ)": 10.14, "r²SCAN-D4": 10.25, "B2GP-PLYP-D3(BJ)": 9.68, "CCSD(T)": 9.68}, {"member": "e⁻ + AlH2(PH3) → AlH2⁺ + PH3 + 2 e⁻", "ωB97M-V": 7.46, "PBE0-D3(BJ)": 7.9, "r²SCAN-D4": 7.98, "B2GP-PLYP-D3(BJ)": 7.63, "CCSD(T)": 7.66}, {"member": "e⁻ + GaH2(PH3) → GaH2⁺ + PH3 + 2 e⁻", "ωB97M-V": 7.35, "PBE0-D3(BJ)": 7.6, "r²SCAN-D4": 7.76, "B2GP-PLYP-D3(BJ)": 7.45, "CCSD(T)": 7.45}, {"member": "e⁻ + InH2(PH3) → InH2⁺ + PH3 + 2 e⁻", "ωB97M-V": 6.95, "PBE0-D3(BJ)": 7.09, "r²SCAN-D4": 7.19, "B2GP-PLYP-D3(BJ)": 7.03, "CCSD(T)": 7.0}, {"member": "e⁻ + SiH2(PH3) → SiH2⁺ + PH3 + 2 e⁻", "ωB97M-V": 9.97, "PBE0-D3(BJ)": 10.15, "r²SCAN-D4": 10.12, "B2GP-PLYP-D3(BJ)": 9.93, "CCSD(T)": 10.04}, {"member": "e⁻ + GeH2(PH3) → GeH2⁺ (as loosely held pieces) + PH3 + 2 e⁻", "note": "GeH2⁺ has 2 stretched or broken Ge–H bonds (2.19 Å) and 1 new H–H contact at a bonding distance (0.77 Å). Without the long bonds, its pieces are Ge (Hirshfeld charge +0.82) and H2 (Hirshfeld charge +0.18). So this value isn't comparable with an intact ion's.", "ωB97M-V": 9.49, "PBE0-D3(BJ)": 9.79, "r²SCAN-D4": 9.94, "B2GP-PLYP-D3(BJ)": 9.63, "CCSD(T)": 9.68}, {"member": "e⁻ + SnH2(PH3) → SnH2⁺ (as loosely held pieces) + PH3 + 2 e⁻", "note": "SnH2⁺ has 2 stretched or broken Sn–H bonds (2.47 Å) and 1 new H–H contact at a bonding distance (0.76 Å). Without the long bonds, its pieces are Sn (Hirshfeld charge +0.86) and H2 (Hirshfeld charge +0.14). So this value isn't comparable with an intact ion's.", "ωB97M-V": 8.28, "PBE0-D3(BJ)": 8.47, "r²SCAN-D4": 8.55, "B2GP-PLYP-D3(BJ)": 8.3, "CCSD(T)": 8.32}], "agreement": {"margin": 0.05, "all methods": {"on_each_member's_sign": {"agree": 7, "disagree": 0}, "on_each_pair's_order": {"agree": 19, "disagree": 1, "too_close_to_tell": 1}}, "PBE0-D3(BJ) against ωB97M-V": {"on_each_member's_sign": {"agree": 7, "disagree": 0}, "on_each_pair's_order": {"agree": 20, "disagree": 0, "too_close_to_tell": 1}, "mean_difference": 0.284, "mean_absolute_difference_as_percent_of_the_mean_size": 3.4, "mean_absolute_difference_in_changes_between_members_as_percent_of_their_mean_size": 10.7}, "r²SCAN-D4 against ωB97M-V": {"on_each_member's_sign": {"agree": 7, "disagree": 0}, "on_each_pair's_order": {"agree": 20, "disagree": 1}, "mean_difference": 0.377, "mean_absolute_difference_as_percent_of_the_mean_size": 4.5, "mean_absolute_difference_in_changes_between_members_as_percent_of_their_mean_size": 13.3}, "B2GP-PLYP-D3(BJ) against ωB97M-V": {"on_each_member's_sign": {"agree": 7, "disagree": 0}, "on_each_pair's_order": {"agree": 20, "disagree": 0, "too_close_to_tell": 1}, "mean_difference": 0.0714, "mean_absolute_difference_as_percent_of_the_mean_size": 1.0, "mean_absolute_difference_in_changes_between_members_as_percent_of_their_mean_size": 6.0}, "CCSD(T) against ωB97M-V": {"on_each_member's_sign": {"agree": 7, "disagree": 0}, "on_each_pair's_order": {"agree": 20, "disagree": 0, "too_close_to_tell": 1}, "mean_difference": 0.0971, "mean_absolute_difference_as_percent_of_the_mean_size": 1.1, "mean_absolute_difference_in_changes_between_members_as_percent_of_their_mean_size": 5.5}}}, {"quantity": "the threshold at 0 K of dissociative attachment, with the electron on what remains, in eV", "methods_and_checks": ["A threshold is the least energy that an electron has to bring for the parts at rest, with no barrier or resonance calculated, and a negative one means that the step gives out energy. Single points in PySCF, in a triple-zeta basis with diffuse functions (quadruple zeta for CCSD(T)), on ωB97X-D3(BJ) structures, with a shared spin–orbit shift and, unless the value is vertical, zero-point energy. A member may never have been made. Each ion has the lowest form that any start reached. Other isomers weren't searched for, and may lie lower. Thresholds of attachment aren't checked against measurements."], "members": [{"member": "e⁻ + BH2(PH3) → BH2⁻ + PH3", "note": "The singlet of BH2⁻ lies too close to its triplet to be sure of its spin.", "ωB97M-V": 1.22, "PBE0-D3(BJ)": 1.31, "r²SCAN-D4": 1.22, "B2GP-PLYP-D3(BJ)": 1.33, "CCSD(T)": 1.2}, {"member": "e⁻ + AlH2(PH3) → AlH2⁻ + PH3", "ωB97M-V": -0.61, "PBE0-D3(BJ)": -0.31, "r²SCAN-D4": -0.23, "B2GP-PLYP-D3(BJ)": -0.35, "CCSD(T)": -0.55}, {"member": "e⁻ + GaH2(PH3) → GaH2⁻ + PH3", "ωB97M-V": -0.79, "PBE0-D3(BJ)": -0.57, "r²SCAN-D4": -0.51, "B2GP-PLYP-D3(BJ)": -0.57, "CCSD(T)": -0.74}, {"member": "e⁻ + InH2(PH3) → InH2⁻ + PH3", "ωB97M-V": -1.06, "PBE0-D3(BJ)": -0.93, "r²SCAN-D4": -0.91, "B2GP-PLYP-D3(BJ)": -0.94, "CCSD(T)": -1.09}, {"member": "e⁻ + SiH2(PH3) → SiH2⁻ + PH3", "ωB97M-V": -0.06, "PBE0-D3(BJ)": -0.02, "r²SCAN-D4": -0.13, "B2GP-PLYP-D3(BJ)": 0.0, "CCSD(T)": -0.13}, {"member": "e⁻ + GeH2(PH3) → GeH2⁻ + PH3", "ωB97M-V": -0.26, "PBE0-D3(BJ)": -0.17, "r²SCAN-D4": -0.26, "B2GP-PLYP-D3(BJ)": -0.14, "CCSD(T)": -0.27}, {"member": "e⁻ + SnH2(PH3) → SnH2⁻ + PH3", "ωB97M-V": -0.58, "PBE0-D3(BJ)": -0.51, "r²SCAN-D4": -0.61, "B2GP-PLYP-D3(BJ)": -0.44, "CCSD(T)": -0.6}], "agreement": {"margin": 0.05, "all methods": {"on_each_member's_sign": {"agree": 6, "disagree": 0, "too_close_to_tell": 1}, "on_each_pair's_order": {"agree": 18, "disagree": 1, "too_close_to_tell": 2}}, "PBE0-D3(BJ) against ωB97M-V": {"on_each_member's_sign": {"agree": 6, "disagree": 0, "too_close_to_tell": 1}, "on_each_pair's_order": {"agree": 20, "disagree": 0, "too_close_to_tell": 1}, "mean_difference": 0.134, "mean_absolute_difference_as_percent_of_the_mean_size": 20.5, "mean_absolute_difference_in_changes_between_members_as_percent_of_their_mean_size": 12.9}, "r²SCAN-D4 against ωB97M-V": {"on_each_member's_sign": {"agree": 7, "disagree": 0}, "on_each_pair's_order": {"agree": 18, "disagree": 1, "too_close_to_tell": 2}, "mean_difference": 0.101, "mean_absolute_difference_as_percent_of_the_mean_size": 19.9, "mean_absolute_difference_in_changes_between_members_as_percent_of_their_mean_size": 24.5}, "B2GP-PLYP-D3(BJ) against ωB97M-V": {"on_each_member's_sign": {"agree": 6, "disagree": 0, "too_close_to_tell": 1}, "on_each_pair's_order": {"agree": 20, "disagree": 0, "too_close_to_tell": 1}, "mean_difference": 0.147, "mean_absolute_difference_as_percent_of_the_mean_size": 22.5, "mean_absolute_difference_in_changes_between_members_as_percent_of_their_mean_size": 9.7}, "CCSD(T) against ωB97M-V": {"on_each_member's_sign": {"agree": 7, "disagree": 0}, "on_each_pair's_order": {"agree": 20, "disagree": 0, "too_close_to_tell": 1}, "mean_difference": -0.00571, "mean_absolute_difference_as_percent_of_the_mean_size": 5.7, "mean_absolute_difference_in_changes_between_members_as_percent_of_their_mean_size": 6.5}}}]}